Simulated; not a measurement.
{"formula": "MgCd2ZnSe4", "space_group": "I-4", "property": "Bader charges", "method": {"name": "r²SCAN+rVV10, with Bader's analysis of the density", "program": "our DFT code", "known_error": "In our tests on over 100 crystals, our DFT code's and VASP's mean charges of an element differed by 0.01 e in the median, and by about 0.3 e at most, in perchlorates, where our DFT code's match a calculation with all the electrons."}, "notes": ["A Bader charge is not an oxidation state: in a salt it's usually smaller, and in an alloy it also counts how the atoms share the space.", "Our own script averages the atoms' charges, and gives any maximum of the density on a bond between two like atoms of a non-metal or metalloid to those atoms.", "The remaining notes are on the crystal's structure and ground state.", "The gap in r²SCAN+rVV10 is typically 20 to 30% too narrow, by our tests."], "structure": {"cell": {"a": 5.947, "c": 11.84}, "sites": [["Mg", "2a", 0, 0, 0], ["Cd", "2b", 0, 0, 0.5], ["Cd", "2c", 0, 0.5, 0.25], ["Zn", "2d", 0, 0.5, 0.75], ["Se", "8g", 0.2298, 0.258, 0.8716]], "relaxed_in": "r²SCAN+rVV10", "starting_structure": "a calculated one from the Open Quantum Materials Database"}, "values": {"mean_charges_e": {"Mg": 1.64, "Cd": 0.81, "Zn": 0.84, "Se": -1.03}, "mean_basin_volumes_Å3": {"Mg": 6.8, "Cd": 21.9, "Zn": 14.8, "Se": 36.0}}, "ground_state": {"method": "r²SCAN+rVV10", "program": "our DFT code", "energy_above_hull_meV_per_atom": 12, "magnetic_order": "none"}, "run_times": {"this_property": ["Our DFT code, r²SCAN+rVV10 single point with Bader charges (8 atoms, 200 k-points): 17 s on 4 vCPUs (AMD EPYC)."]}}